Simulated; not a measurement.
{"formula": "CaNi2B", "space_group": "P6_222", "property": "electric field gradients and quadrupole couplings", "method": {"name": "r²SCAN", "program": "our DFT code", "known_error": "In our tests on 74 crystals, 83 quadrupole couplings of various elements lay typically 10% from the measured ones, and within 25% four times in five, though small ones can be far off."}, "notes": ["The gradients are for atoms at rest. Vzz is the tensor's principal value of largest size. A coupling is the size of eQVzz/h, for the isotope's tabulated quadrupole moment Q (Stone, IAEA, INDC(NDS)-0833, 2021).", "The gradient at Ni is less sure than the known error says. In our repeats of gradients over 0.3 × 10²¹ V/m² that passed our other checks, our DFT code's and VASP's sizes differed by over a quarter at 17 of 48 sites of Ni and 12 of 44 of Ir, against 4% of all others."], "caution": "Some of these results are doubtful; see the notes after them.", "structure": {"cell": {"a": 5.288, "c": 6.543}, "sites": [["Ca", "3c", 0.5, 0, 0], ["Ni", "6i", 0.1339, 0.2678, 0], ["B", "3d", 0.5, 0, 0.5]], "relaxed_in": "r²SCAN", "starting_structure": "a calculated one from the Alexandria database"}, "values": {"sites": {"Ca": {"Vzz_1e21_V_per_m2": -1.43, "asymmetry": 0.14, "isotope": "43Ca", "quadrupole_coupling_size_MHz": 1.41, "highest_NQR_line_MHz": 0.302}, "Ni": {"Vzz_1e21_V_per_m2": -3.09, "asymmetry": 0.15, "isotope": "61Ni", "quadrupole_coupling_size_MHz": 12.1, "highest_NQR_line_MHz": 6.07}, "B": {"Vzz_1e21_V_per_m2": -1.23, "asymmetry": 0.4, "Vzz_axis": "at right angles to c", "isotope": "11B", "quadrupole_coupling_size_MHz": 1.2, "highest_NQR_line_MHz": 0.617}}}, "ground_state": {"method": "r²SCAN", "program": "our DFT code", "energy_above_hull_meV_per_atom": 83, "magnetic_order": "none"}, "notes_on_the_results": {"notes": ["By Löwdin's projections, B's p orbital along the axis of Vzz holds 1.04 electrons, and the two across it 0.86 each on average. These counts move charge from anions to cations, so they compare only between sites with like neighbours, and to about 0.03 electron. In our tests an imbalance of under 0.2 electron followed the gradient poorly.", "At Ca and Ni, a coarser mesh of k-points may change the gradient by up to a quarter, or by 0.04 × 10²¹ V/m² where it is small."]}, "run_times": {"this_property": ["Our DFT code, r²SCAN single point with electric field gradients (12 atoms, 1,440 k-points): 9 s on 16 vCPUs (AMD EPYC).", "Our DFT code, r²SCAN single point with electric field gradients (12 atoms, 800 k-points): 31 s on 4 vCPUs (Intel Xeon).", "Our DFT code, r²SCAN single point (12 atoms, 800 k-points): 47 s on 4 vCPUs (Intel Xeon).", "Together these used 7.6 vCPU-minutes."]}}